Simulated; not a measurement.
{"material": "amorphous SiO₂/largely crystalline HfO₂ with an oxide layer of Sr, at 10.9×10¹⁴ cations/cm²", "family": "thinner and thicker dipole layers between amorphous silica and largely crystalline hafnia", "design": {"dopant": "Sr", "codopant": null, "share": 50, "cations": 12}, "added_cations_1e14_per_cm2": {"Sr": 10.88}, "method": "Learned potentials made this structure. NEP89 quenched the two films, and PET-MAD relaxed them, and then, with every mass set to 25 u, melted the middle of the stack at 5000 K, held it at 3200 K for 4.5 ps, cooled it to 1400 K in 9 ps and then to 100 K, and relaxed it. r²SCAN at 500 eV (PAW, Γ point, dipole correction) then relaxed it for up to 12 steps, towards 0.12 eV/Å. Atoms tagged 0 stayed where the potentials put them, and those tagged 2 moved as one body. The undoped stacks' and crystalline oxides' values were calculated beforehand in the DFT code, with the same PAW files. A threshold shift is the vacuum step of a blank, which is the same stack with a layer of HfO₂, less this stack's. The blank's layer has as many cations as this one. What HSE06 adds to the blank is taken from a blank with eight. No cell was tested for whether bonds still join the silica to the hafnia.", "check_against_measurements": "At this dose the method failed its check. With La, Al and Y, mean shifts from the blank were 0.37 V off, where predicting no shift gives 0.29, though the three came out in the measured order. From the stack with no layer, which wasn't the check's zero, they were 0.20 V off. The measured values were interpolated or scaled from other doses, and the other elements and quantities are unchecked at this one. Measured with Sr alone, in other stacks: the most negative of five caps of unknown dose (Kirsch et al., Applied Physics Letters, 2008), whose shifts were 0.25 to 0.6 V in size (Sivasubramani et al., VLSI Symposium 2007).", "limits": "There is no silicon channel, gate metal or fixed charge, and the layer was put at the interface by hand. The potentials have no explicit long-range electrostatics. PET-MAD's energies favour large dipoles more than r²SCAN's do, so it probably exaggerates differences between layers. The slab's free faces can set its gap. The melt's height is fixed by an assumed volume for each oxide, which the added thickness mostly repeats.", "note": "This is one small glass. Its step scatters from glass to glass by 0.6 to 1.2 V, depending on the layer, so only the mean of many is a prediction. A state's shares are as the DFT code divides it among the atoms, and another division would give other shares.", "zero_of_the_shifts": "The blank only adds HfO₂ to HfO₂, which should shift nothing, yet its vacuum step lies 0.41 ± 0.05 V from that of the stack with no layer, for an unknown cause. So the zero of these shifts is unsure by about that much, and those from the blank were mostly more negative than the measured ones.", "threshold_shift_of_all_cells_V": {"mean": -1.608, "standard_error": 0.092, "cells": 128, "mean_from_the_stack_with_no_layer": -1.198}, "r2SCAN": {"vacuum_step_hafnia_less_silica_eV": 0.064, "slab_gap_eV": 3.697, "highest_filled_state_shares": {"Si": 0.0, "O": 0.95, "Hf": 0.03, "Sr": 0.02}, "lowest_empty_state_shares": {"Si": 0.19, "O": 0.66, "Hf": 0.01, "Sr": 0.15}, "threshold_shift_V": -1.787, "largest_force_left_eV_per_angstrom": 0.075, "dopants": {"Sr": {"effective_coordination_number": 5.35, "oxygen_bond_angstrom": 2.523, "share_of_its_oxygens_on_Si": 0.67, "share_of_its_oxygens_on_Hf": 0.47}}, "Si_O_Si_bridges": 38, "oxygens_on_one_Si": 20, "O_O_bonds": 0}, "structure_from_the_learned_potentials": {"cell_angstrom": [10.5, 10.5, 31.0], "elements": "Si Si O O Si O O Si O Si Si Si O O O O Si Si O O O O Si O O O O O Si O Si O O O O O Si O Si O Si O O O O O O O O O Si O Si Si Si Si O Si O O O O O Si Si O O O O O O Si O O O O O O Hf O O O O O Hf O O Hf O Hf O O Hf O O O Hf Hf O Hf Hf O O Hf O O O O Hf Hf O Hf Hf Hf O O O O Hf O O O O O O O Hf O Hf Hf O O Hf O O O O Hf Hf Hf O Hf O O Sr Sr Sr O O Sr O Sr Sr O Sr O O O Sr O Sr Sr Sr O O O O Sr", "tags": "100111101110010111010010101001011010100111000111111010001110000100111010112212212112222221111121121222211212222121211112221111112122212121211122111111111111111111111111", "positions_angstrom": [[5.358, 9.033, 17.64], [10.06, 7.42, 6.589], [2.42, 7.739, 7.727], [3.475, 8.114, 10.127], [0.411, 4.295, 17.039], [0.671, 3.662, 9.669], [3.629, 10.044, 12.083], [6.4, 3.985, 7.135], [5.283, 3.652, 15.322], [3.024, 1.071, 11.956], [7.221, 0.89, 13.046], [7.18, 6.887, 6.282], [9.618, 8.591, 7.64], [4.27, 1.993, 11.404], [2.889, 2.609, 8.651], [0.68, 9.25, 9.991], [0.016, 4.83, 10.663], [6.132, 3.869, 13.947], [6.654, 5.325, 6.192], [1.199, 8.038, 12.321], [2.307, 5.9, 5.931], [6.117, 7.909, 5.552], [5.038, 3.434, 11.314], [0.992, 3.598, 7.125], [4.911, 4.174, 12.773], [8.722, 7.001, 5.723], [9.203, 8.333, 11.435], [6.251, 1.048, 8.699], [8.091, 9.01, 8.005], [5.962, 10.46, 17.124], [3.432, 8.661, 8.577], [1.847, 0.906, 10.817], [0.585, 4.619, 12.145], [0.709, 1.144, 8.573], [7.248, 5.004, 13.876], [4.889, 4.062, 7.705], [7.901, 3.624, 9.778], [2.571, 5.163, 8.406], [4.986, 8.916, 6.177], [5.485, 9.553, 10.335], [1.533, 0.037, 9.469], [0.447, 6.46, 10.344], [0.806, 8.001, 5.685], [0.138, 6.085, 7.349], [6.625, 2.439, 6.554], [7.047, 0.797, 11.362], [8.626, 2.246, 9.629], [6.545, 7.934, 17.749], [8.887, 4.737, 10.514], [4.871, 7.753, 12.362], [4.42, 8.835, 11.302], [2.778, 10.134, 8.57], [0.172, 7.962, 11.011], [1.266, 2.675, 8.46], [3.678, 4.028, 8.771], [6.469, 0.862, 7.074], [6.515, 3.507, 10.713], [0.921, 7.766, 14.0], [8.825, 0.906, 13.193], [7.447, 4.266, 8.334], [7.717, 10.283, 7.018], [4.834, 8.659, 7.783], [3.55, 8.438, 5.49], [6.63, 0.11, 9.969], [1.484, 5.181, 7.18], [7.299, 7.582, 7.768], [4.09, 4.352, 10.317], [7.897, 9.668, 9.478], [10.209, 3.854, 18.426], [5.354, 0.035, 6.149], [2.386, 1.5, 13.344], [2.321, 7.546, 6.112], [10.225, 8.088, 21.179], [0.428, 2.953, 20.868], [3.671, 4.33, 25.459], [6.116, 7.825, 25.506], [7.759, 0.836, 21.863], [6.436, 6.073, 23.694], [7.553, 0.825, 23.974], [2.724, 6.075, 19.696], [3.715, 6.07, 23.498], [10.432, 5.664, 16.388], [2.622, 4.381, 21.753], [8.97, 9.572, 23.497], [7.554, 4.324, 23.98], [8.924, 7.825, 25.455], [3.67, 0.826, 25.45], [2.305, 7.822, 23.976], [6.111, 0.82, 25.499], [9.43, 1.882, 17.625], [4.933, 0.816, 21.247], [4.049, 8.612, 16.786], [8.872, 9.576, 21.397], [10.218, 0.546, 21.27], [8.918, 0.827, 25.451], [8.455, 2.141, 19.466], [5.676, 1.966, 16.624], [10.218, 6.072, 25.083], [2.576, 7.801, 21.818], [2.305, 4.324, 23.98], [4.97, 9.57, 25.078], [6.435, 2.575, 23.692], [1.19, 9.573, 23.696], [4.111, 5.977, 21.262], [2.29, 9.689, 19.959], [6.115, 4.32, 25.51], [0.941, 8.029, 18.232], [8.964, 2.578, 23.498], [4.967, 6.071, 25.086], [2.301, 0.825, 23.979], [3.714, 2.581, 23.5], [9.087, 6.2, 21.305], [7.556, 7.822, 23.98], [4.011, 2.62, 21.453], [1.186, 6.072, 23.689], [7.69, 2.356, 16.738], [9.825, 7.529, 14.194], [7.729, 7.782, 21.848], [1.365, 1.104, 20.321], [8.922, 4.33, 25.456], [3.718, 9.57, 23.494], [1.184, 2.573, 23.689], [2.562, 0.848, 21.958], [5.009, 9.231, 19.279], [9.653, 0.103, 16.751], [0.332, 5.77, 20.446], [1.375, 7.636, 20.131], [0.755, 1.252, 18.476], [10.217, 9.572, 25.085], [1.562, 4.274, 19.751], [0.866, 7.82, 25.506], [0.861, 0.825, 25.508], [4.967, 2.573, 25.085], [5.378, 6.134, 19.682], [0.865, 4.321, 25.506], [8.246, 4.308, 21.627], [3.674, 7.824, 25.448], [3.875, 9.572, 21.316], [10.216, 2.573, 25.083], [6.502, 7.733, 19.935], [5.202, 4.169, 21.323], [9.075, 2.416, 21.346], [6.441, 9.571, 23.686], [8.964, 6.075, 23.498], [6.855, 4.315, 19.246], [7.532, 7.821, 13.054], [2.811, 6.055, 12.018], [1.519, 9.03, 14.863], [1.99, 4.4, 17.516], [6.496, 0.763, 19.52], [1.87, 6.454, 14.28], [0.105, 0.576, 14.641], [2.848, 3.145, 15.136], [7.964, 9.332, 19.662], [9.059, 8.244, 17.503], [8.116, 6.443, 19.609], [2.797, 2.585, 19.845], [6.487, 10.115, 13.68], [9.538, 0.634, 10.924], [6.594, 2.33, 13.522], [2.041, 10.107, 17.382], [4.161, 9.816, 14.583], [9.695, 4.996, 14.177], [0.178, 2.988, 16.01], [5.372, 2.616, 18.361], [5.084, 7.91, 21.486], [3.792, 1.252, 16.015], [2.365, 6.728, 16.775]]}, "structure_after_r2SCAN": {"cell_angstrom": [10.5, 10.5, 31.0], "elements": "Si Si O O Si O O Si O Si Si Si O O O O Si Si O O O O Si O O O O O Si O Si O O O O O Si O Si O Si O O O O O O O O O Si O Si Si Si Si O Si O O O O O Si Si O O O O O O Si O O O O O O Hf O O O O O Hf O O Hf O Hf O O Hf O O O Hf Hf O Hf Hf O O Hf O O O O Hf Hf O Hf Hf Hf O O O O Hf O O O O O O O Hf O Hf Hf O O Hf O O O O Hf Hf Hf O Hf O O Sr Sr Sr O O Sr O Sr Sr O Sr O O O Sr O Sr Sr Sr O O O O Sr", "tags": "100111101110010111010010101001011010100111000111111010001110000100111010112212212112222221111121121222211212222121211112221111112122212121211122111111111111111111111111", "positions_angstrom": [[5.775, 8.704, 17.434], [10.06, 7.42, 6.589], [2.42, 7.739, 7.727], [3.499, 8.082, 10.106], [0.718, 4.051, 16.926], [0.676, 3.657, 9.651], [3.664, 10.011, 12.054], [6.4, 3.985, 7.135], [5.537, 3.513, 15.34], [3.076, 1.043, 11.933], [7.366, 0.802, 12.997], [7.18, 6.887, 6.282], [9.618, 8.591, 7.64], [4.325, 1.946, 11.355], [2.889, 2.609, 8.651], [0.725, 9.23, 9.977], [0.034, 4.84, 10.625], [6.283, 3.758, 13.926], [6.654, 5.325, 6.192], [1.295, 7.916, 12.255], [2.307, 5.9, 5.931], [6.117, 7.909, 5.552], [5.096, 3.38, 11.299], [0.992, 3.598, 7.125], [5.031, 4.078, 12.776], [8.722, 7.001, 5.723], [9.28, 8.334, 11.44], [6.251, 1.048, 8.699], [8.091, 9.01, 8.005], [6.369, 10.13, 16.905], [3.432, 8.661, 8.577], [1.881, 0.9, 10.804], [0.645, 4.645, 12.084], [0.709, 1.144, 8.573], [7.406, 4.882, 13.809], [4.889, 4.062, 7.705], [7.934, 3.596, 9.752], [2.571, 5.163, 8.406], [4.986, 8.916, 6.177], [5.489, 9.545, 10.296], [1.544, 0.038, 9.468], [0.428, 6.449, 10.25], [0.806, 8.001, 5.685], [0.138, 6.085, 7.349], [6.625, 2.439, 6.554], [7.101, 0.776, 11.329], [8.655, 2.226, 9.54], [6.954, 7.59, 17.502], [8.906, 4.706, 10.498], [4.919, 7.73, 12.332], [4.45, 8.802, 11.271], [2.778, 10.134, 8.57], [0.234, 7.925, 10.984], [1.266, 2.675, 8.46], [3.678, 4.028, 8.771], [6.469, 0.862, 7.074], [6.56, 3.452, 10.681], [1.109, 7.646, 13.954], [8.966, 0.903, 13.087], [7.447, 4.266, 8.334], [7.717, 10.283, 7.018], [4.834, 8.659, 7.783], [3.55, 8.438, 5.49], [6.64, 0.096, 9.96], [1.484, 5.181, 7.18], [7.299, 7.582, 7.768], [4.136, 4.316, 10.312], [7.902, 9.648, 9.474], [10.546, 3.57, 18.301], [5.354, 0.035, 6.149], [2.436, 1.514, 13.294], [2.321, 7.546, 6.112], [10.688, 7.731, 20.957], [0.908, 2.586, 20.675], [4.171, 3.97, 25.224], [6.616, 7.464, 25.271], [8.241, 0.476, 21.629], [6.936, 5.712, 23.459], [8.053, 0.464, 23.739], [3.189, 5.741, 19.457], [4.215, 5.709, 23.263], [10.73, 5.435, 16.315], [3.096, 4.039, 21.52], [9.47, 9.212, 23.262], [8.054, 3.964, 23.745], [9.424, 7.465, 25.22], [4.17, 0.465, 25.214], [2.805, 7.462, 23.741], [6.612, 0.46, 25.264], [9.833, 1.588, 17.46], [5.405, 0.458, 21.026], [4.442, 8.29, 16.6], [9.337, 9.216, 21.166], [10.672, 0.176, 20.932], [9.418, 0.466, 25.216], [8.869, 1.805, 19.258], [6.098, 1.644, 16.418], [10.718, 5.712, 24.848], [3.058, 7.449, 21.579], [2.805, 3.964, 23.745], [5.47, 9.21, 24.843], [6.935, 2.214, 23.457], [1.69, 9.213, 23.461], [4.578, 5.636, 21.032], [2.741, 9.342, 19.711], [6.615, 3.959, 25.275], [1.381, 7.671, 18.023], [9.464, 2.218, 23.263], [5.467, 5.711, 24.851], [2.802, 0.464, 23.744], [4.214, 2.22, 23.265], [9.547, 5.847, 21.075], [8.056, 7.462, 23.745], [4.489, 2.26, 21.22], [1.686, 5.712, 23.454], [8.117, 2.027, 16.477], [10.025, 7.368, 14.209], [8.193, 7.421, 21.608], [1.848, 0.76, 20.062], [9.422, 3.97, 25.221], [4.218, 9.21, 23.259], [1.685, 2.213, 23.454], [3.029, 0.501, 21.707], [5.455, 8.883, 19.07], [10.066, -0.205, 16.629], [0.813, 5.426, 20.269], [1.835, 7.288, 19.925], [1.245, 1.044, 18.212], [10.717, 9.212, 24.85], [2.02, 3.928, 19.585], [1.366, 7.46, 25.271], [1.361, 0.464, 25.272], [5.467, 2.213, 24.85], [5.84, 5.783, 19.454], [1.365, 3.96, 25.271], [8.715, 3.948, 21.393], [4.174, 7.463, 25.213], [4.338, 9.223, 21.079], [10.716, 2.213, 24.848], [6.964, 7.38, 19.714], [5.665, 3.817, 21.093], [9.552, 2.056, 21.131], [6.941, 9.211, 23.451], [9.464, 5.714, 23.262], [7.314, 3.966, 19.039], [7.705, 7.648, 13.066], [2.91, 5.953, 11.992], [1.738, 8.945, 14.713], [2.318, 4.098, 17.339], [6.958, 0.393, 19.313], [2.104, 6.375, 14.209], [0.297, 0.465, 14.475], [3.143, 2.859, 15.223], [8.423, 8.968, 19.43], [9.502, 7.842, 17.279], [8.582, 6.09, 19.375], [3.275, 2.256, 19.612], [6.719, 9.972, 13.604], [9.57, 0.606, 10.846], [6.695, 2.203, 13.5], [2.33, 9.756, 17.139], [4.44, 9.495, 14.455], [9.866, 4.774, 14.173], [0.472, 2.784, 15.852], [5.834, 2.237, 18.171], [5.559, 7.563, 21.26], [4.218, 0.944, 15.798], [2.852, 6.375, 16.667]]}, "run_times": ["melt and quench of 2 cells with the learned potential PET-MAD, 64 runs (168 atoms): 3,206 to 5,577 s each on 4 vCPUs (AMD EPYC, Intel Xeon).", "r²SCAN relaxation, 128 runs (168 atoms): 98 to 1,326 s each on 16 vCPUs (AMD EPYC, Intel Xeon).", "HSE06 single point, 4 runs (168 atoms): 426 to 1,154 s each on 16 vCPUs (AMD EPYC, Intel Xeon)."]}